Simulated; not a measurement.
{"formula": "KIO3", "space_group": "R3", "property": "effective masses", "method": {"name": "r²SCAN without spin–orbit coupling or phonons, as the bare bands' conductivity masses, averaged over each edge's carriers at 300 K", "program": "The DFT code and BoltzTraP2 26.3.1", "known_error": "In our tests against HSE06 with spin–orbit coupling, r²SCAN's mean masses were 8% off for the electrons of 12 semiconductors and 13% off for the holes of nine, which were mostly too light."}, "notes": ["A carrier's mass is the harmonic mean over directions.", "The distance to the next band is the least at one k-point, among the states within 0.1 eV of the edge.", "Spin–orbit coupling on its heavy atoms can change the masses markedly.", "Coordinates of k are in the reciprocal axes of the conventional cell.", "The remaining notes are on the crystal's structure and ground state.", "The gap in r²SCAN is typically 20 to 30% too narrow, by our tests.", "With spin–orbit coupling a gap in r²SCAN is usually too narrow, so it needn't be nearer the real one than the gap without."], "structure": {"cell": {"a": 12.571, "c": 7.798}, "sites": [["K", "3a", 0, 0, 0], ["K", "9b", 0.0098, 0.5204, 0.0014], ["I", "3a", 0, 0, 0.5081], ["I", "9b", 0.157, 0.334, 0.8366], ["O", "9b", 0.0364, 0.8944, 0.6172], ["O", "9b", 0.0484, 0.7749, 0.9861], ["O", "9b", 0.0839, 0.4157, 0.5743], ["O", "9b", 0.1844, 0.0585, 0.2701]], "relaxed_in": "r²SCAN", "starting_structure": "a calculated one from the Materials Project"}, "values": {"electron_mass_mₑ": 0.67, "electron_masses_by_direction_mₑ": {"in the ab plane": 0.67, "along c": 0.66}, "electron_density_of_states_mass_mₑ": 1.2, "effective_density_of_conduction_states_at_300_K_per_cm3": 3.1e+19, "conduction_bottom_at": "zone-boundary point k = (0, 1, 0.5)", "distance_to_the_next_conduction_band_eV": 0.0, "hole_mass_mₑ": 1.4, "hole_masses_by_direction_mₑ": {"in the ab plane": 1.7, "along c": 0.99}, "hole_density_of_states_mass_mₑ": 1.3, "effective_density_of_valence_states_at_300_K_per_cm3": 3.9e+19, "valence_top_at": "zone-boundary point k = (0, 1, 0.5)", "distance_to_the_next_valence_band_eV": 0.58}, "ground_state": {"method": "r²SCAN", "program": "dft", "energy_above_hull_meV_per_atom": 0, "magnetic_order": "none"}, "notes_on_the_results": {"notes": ["Two bands meet at the conduction bottom."]}, "run_times": {"this_property": ["r²SCAN single point with band energies, 6 runs (20 atoms, 3×3×3 k-mesh): from 12 s (bands at 30 k-points) to 39 s (bands at 320 k-points) on 16 vCPUs (AMD EPYC), summing to 2.8 min.", "BoltzTraP2, band interpolation and Boltzmann transport (20 atoms, 5 bands, 518 irreducible k-points): 15 s on 4 vCPUs (AMD EPYC).", "Together these used 45 vCPU-minutes."]}}